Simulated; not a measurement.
{"formula": "Ba3RhO5", "space_group": "P4/mbm", "property": "band gap", "method": {"name": "HSE06, without phonons or spin–orbit coupling", "program": "dft", "known_error": "In our one test on a magnet of a 4d or 5d metal HSE06's gap was about 2 eV wider than the measured one, and in 44 magnetic insulators of 3d metals it missed by 0.7 eV on average."}, "notes": ["The least direct gap is taken within one spin.", "The remaining notes are on the crystal's structure and ground state.", "r²SCAN can choose the wrong magnetic order, or give one to a crystal that really has none."], "caution": "Some of these results are doubtful; see the notes after them.", "structure": {"cell": {"a": 7.203, "c": 6.214}, "sites": [["Ba", "2a", 0, 0, 0], ["Ba", "4h", 0.1747, 0.6747, 0.5], ["Rh", "2d", 0, 0.5, 0], ["O", "2b", 0, 0, 0.5], ["O", "8k", 0.3668, 0.8668, 0.2126]], "relaxed_in": "r²SCAN", "starting_structure": "a calculated one from the Alexandria database"}, "values": {"band_gap_eV": 1.2, "gap_type": "indirect, but nearly direct", "valence_top_at": "Z", "conduction_bottom_at": "Γ", "least_direct_gap_eV": 1.21, "least_direct_gap_at": "Γ"}, "ground_state": {"method": "r²SCAN", "program": "dft", "energy_above_hull_meV_per_atom": 74, "band_gap_eV": 0.34, "magnetic_order": "ferromagnetic"}, "notes_on_the_results": {"notes": ["Both edges belong to the minority spin.", "HSE06 can hold up moments and open a false gap in a compound of a 4d or 5d metal that is really a metal, as many ruthenates and molybdates are.", "The remaining notes are on the crystal's structure and ground state.", "The ground state leaves out spin–orbit coupling, which is strong on Rh, and can change or remove the moments, and with them the order and any gap."]}, "run_times": {"this_property": ["HSE06 single point with band energies (18 atoms, 36 k-points, bands at 6 k-points, spin-polarised): 40 s on 16 vCPUs (Intel Xeon)."]}}